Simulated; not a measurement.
{"formula": "MnTaO4", "space_group": "P-1", "property": "electronic permittivity and Born charges", "method": {"name": "HSE06 perturbation theory, with the ions held, on the structure from r²SCAN+U (U = 1.7 eV on Mn), in its magnetic order", "program": "dft", "known_error": "In our tests of HSE06 on 15 magnetic insulators, beside four in which it gave no value or didn't finish, the electronic permittivity was typically 6% from the measured one, and no crystal's mean error was much over 10%, except in two compounds of Eu, whose values were 20 and 51% too high."}, "notes": ["The indices and the reflectance, at normal incidence, hold well below the gap and above the vibrations, and the polarisability is by Clausius and Mossotti's relation. A single permittivity is a mean over directions, and the single index and the reflectance follow from the mean electronic permittivity. The principal indices are listed lowest first, and the birefringence is their spread.", "Tensors have x along a and y in the plane of a and b, and a Born tensor is that of the atom at its site's listed position, with a row for each direction of the field. An element's sites are numbered in the structure's order.", "The structure's stability wasn't tested in HSE06.", "The values leave out spin–orbit coupling.", "The remaining notes are on the crystal's structure and ground state.", "In our tests on oxides, the gap in r²SCAN with a U missed measured ones by 0.5 eV on average, and was about as often too wide as too narrow.", "r²SCAN+U can choose the wrong magnetic order, or give one to a crystal that really has none."], "caution": "Some of these results are doubtful; see the notes after them.", "structure": {"cell": {"a": 4.668, "b": 5.002, "c": 5.707, "alpha": 87.1, "beta": 85.89, "gamma": 88.27}, "sites": [["Mn", "2i", 0.0005, 0.2466, 0.3441], ["Ta", "2i", 0.4879, 0.2529, 0.8309], ["O", "2i", 0.2267, 0.9168, 0.388], ["O", "2i", 0.2323, 0.4354, 0.6327], ["O", "2i", 0.2748, 0.4205, 0.1206], ["O", "2i", 0.2801, 0.933, 0.8966]], "relaxed_in": "r²SCAN+U (U = 1.7 eV on Mn)", "starting_structure": "a calculated one from the Materials Project"}, "values": {"electronic_permittivity": 5.1, "refractive_index": 2.26, "principal_refractive_indices": [2.075, 2.29, 2.396], "birefringence": 0.321, "reflectance_below_the_gap": 0.149, "electronic_polarisability_Å3_per_formula_unit": 9.14, "electronic_permittivity_tensor": [[5.0, -0.34, -0.32], [-0.34, 5.48, -0.44], [-0.32, -0.44, 4.81]], "born_charges_e": [{"site": "Mn", "mean": 3.84, "tensor": [[3.92, -0.21, -0.38], [-0.18, 4.05, -0.34], [-0.23, -0.61, 3.54]]}, {"site": "Ta", "mean": 6.62, "tensor": [[6.03, -0.65, -0.18], [-0.68, 7.5, -0.62], [-0.33, -0.14, 6.33]]}, {"site": "O1", "mean": -2.57, "tensor": [[-2.5, 1.0, 1.24], [0.92, -2.51, -0.15], [1.3, -0.27, -2.71]]}, {"site": "O2", "mean": -2.62, "tensor": [[-2.81, 1.43, -1.26], [1.5, -2.83, 0.65], [-1.27, 0.64, -2.21]]}, {"site": "O3", "mean": -2.71, "tensor": [[-2.5, -0.98, 1.05], [-0.87, -2.94, -0.42], [0.99, -0.22, -2.7]]}, {"site": "O4", "mean": -2.56, "tensor": [[-2.14, -0.59, -0.47], [-0.68, -3.28, 0.88], [-0.46, 0.6, -2.25]]}]}, "ground_state": {"method": "r²SCAN+U", "program": "dft", "energy_above_hull_meV_per_atom": 0, "magnetic_order": "antiferromagnetic"}, "notes_on_the_results": {"notes": ["Where the gap without exact exchange is narrow or closed, as it is here, HSE06's electronic permittivity can be far off."]}, "run_times": {"this_property": ["HSE06 single point (24 atoms, 36 k-points, spin-polarised): 9.9 min on 16 vCPUs (Intel Xeon).", "HSE06 DFPT permittivity and Born charges with their ground state (24 atoms, 36 k-points, further k-points of its own for the field's response, spin-polarised): 12 min on 32 vCPUs (Intel Xeon).", "Together these used 9.1 vCPU-hours."]}}